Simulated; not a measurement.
{"formula": "CuInSe2", "space_group": "I-42d", "property": "the band gap in LAK, TASK, mTASK or HLE17, semilocal stand-ins for a hybrid", "method": {"name": "a meta-GGA made for gaps, starting from the crystal as relaxed in r²SCAN", "program": "VASP 6.6.1", "settings": {"functional": "HLE17"}, "run_in": "HLE17", "in_general": "Each meta-GGA is self-consistent on the ground state's structure and magnetic order, without spin–orbit coupling. In our tests against measured gaps, mean errors for s–p semiconductors and wide-gap insulators were: TASK +0.1 and −0.5 eV, mTASK +0.4 and +0.5, LAK −0.2 and −2.4, HLE17 −0.3 and −1.7, and r²SCAN −0.6 and −2.5. All were low for oxides with empty d shells, and TASK averaged −0.7 in oxides and fluorides. VASP gives the levels, and our own scripts find the band edges. Any check in GPAW calls Libxc through a wrapper of our own for LAK and HLE17, and makes some of its PAW files afresh.", "caveats": ["HLE17's authors scaled its exchange and correlation empirically, partly to match semiconductors' measured band gaps, and this crystal may have been among those used."]}, "structure": {"cell": {"a": 5.803, "c": 11.672}, "sites": [["Cu", "4a", 0, 0, 0], ["In", "4b", 0, 0, 0.5], ["Se", "8d", 0.2203, 0.25, 0.125]], "relaxed_in": "r²SCAN", "starting_structure": "a measured one from the Crystallography Open Database"}, "values": {"band_gap_in_HLE17_in_eV": 0.32, "excess_of_the_least_direct_gap_over_the_band_gap_in_HLE17_in_eV": 0}, "notes_on_the_results": {"notes": ["Band gap in HLE17, by VASP, on the structure that r²SCAN gave: 0.32 eV, direct, at Γ.", "Band gap in r²SCAN itself, by our DFT code in the ground state: none, or under 0.05 eV, as the valence and conduction bands touch or nearly do. Both edges are at Γ. The bands cross or nearly do, for instance at Γ."]}, "run_times": {"this_calculation": ["VASP, HLE17 ground state and band-edge search (8 atoms, 147 k-points): 4.8 min on 16 vCPUs (AMD EPYC)."]}}